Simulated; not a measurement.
{"formula": "Ba2SrBiO6", "space_group": "P-31c", "property": "band gap", "method": {"name": "HSE06, without phonons or spin–orbit coupling", "program": "dft", "known_error": "We have no test on such magnets, and in our tests on 44 magnetic insulators of 3d metals HSE06 missed the measured gap by 0.7 eV on average."}, "notes": ["HSE06's band edges were sought on its k-mesh, at points where the ground state's bands lie at or near their edges, and where its own levels pointed to a narrower gap. So a place that symmetry doesn't fix is usually taken from those bands, and is only rough.", "HSE06 with spin–orbit coupling isn't set up here for magnets.", "Spin–orbit coupling, which is left out, may change this gap.", "Coordinates of k are in the reciprocal axes of the conventional cell.", "The remaining notes are on the crystal's structure and ground state.", "r²SCAN can give a metal moments that are too large, or that the real one lacks, and can choose the wrong order."], "caution": "The crystal's structure or ground state is in some doubt; see the notes after the results.", "structure": {"cell": {"a": 6.299, "c": 11.319}, "sites": [["Ba", "4f", "1/3", "2/3", 0.5598], ["Sr", "2a", 0, 0, 0.25], ["Bi", "2c", "1/3", "2/3", 0.25], ["O", "12i", 0.0757, 0.3851, 0.1398]], "relaxed_in": "r²SCAN", "starting_structure": "a calculated one from the Open Quantum Materials Database"}, "values": {"band_gap_eV": 0.43, "gap_type": "direct", "valence_top_at": "near k = (0.63, −0.26, 0.49)", "conduction_bottom_at": "near k = (0.63, −0.26, 0.49)", "least_direct_gap_eV": 0.43, "band_gap_with_spin_orbit_eV": null, "sizes_of_the_largest_moments_within_atomic_spheres_μB": {"O": 0.17}}, "ground_state": {"method": "r²SCAN", "program": "dft", "energy_above_hull_meV_per_atom": 137, "band_gap_eV": 0.0, "band_gap_with_spin_orbit_eV": 0.0, "magnetic_order": "ferromagnetic", "kind_of_order_is_decided_in_this_method": false}, "notes_on_the_results": {"notes": ["Both edges belong to the minority spin.", "The conduction bands are as low at a point near k = (0.67, −0.33, 0.33), to within 0.01 eV.", "The remaining notes are on the crystal's structure and ground state.", "The crystal's carriers and moments are those of holes in its anions' p bands. A functional without exact exchange spreads such holes too far, and so can a hybrid on the same symmetric structure. A real crystal would probably trap them, on single anions or in bonds between two, and not be a magnetic metal."]}, "run_times": {"this_property": ["HSE06 single point with band energies, 3 runs (20 atoms, 48 k-points, spin-polarised): from 1.7 min (bands at 18 k-points) to 4.0 min (bands at 19 k-points) on 16 vCPUs, summing to 9.3 min."]}}